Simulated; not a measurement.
{"formula": "CoRh2Pt3", "space_group": "P2_1/m", "property": "electric field gradients and quadrupole couplings", "method": {"name": "r²SCAN", "program": "our DFT code", "known_error": "In our tests on 74 crystals, none a known magnet or with a U, 83 quadrupole couplings lay typically 10% from the measured ones, but small ones can be far off, and in four salts with nearly degenerate d orbitals Fe's Mössbauer splittings were mostly 1.6 to 3 times too large."}, "notes": ["The gradients are for atoms at rest. Vzz is the tensor's principal value of largest size. A coupling is the size of eQVzz/h, for the isotope's tabulated quadrupole moment Q (Stone, IAEA, INDC(NDS)-0833, 2021). A site's number counts its element's sites in the structure's order. The gradients are calculated with harder PAW data than usual, which can change the gradients at elements other than Pt by about a tenth.", "Spin–orbit coupling is left out, which can move the gradients at and beside Pt. In our tests it moved some heavy elements' by next to nothing, and Bi's in Bi₂Se₃ by over half.", "The gradients are those of the magnetic state, whose order, uneven filling of the orbitals or slight distortion can give a site a gradient or an asymmetry that the structure's symmetry forbids. Where it makes a site's atoms differ, the largest is given. An NQR line leaves out the hyperfine field of that order, which would split it.", "The remaining notes are on the crystal's structure and ground state.", "r²SCAN puts the magnetic metals Cr, Fe and Co too low in energy beside many of their compounds, so one that has been made can seem unstable, most of all where that element is among its competing phases.", "The magnetic orders were compared without spin–orbit coupling, which is strong on Rh, and can change which is lowest.", "r²SCAN can give a metal moments that are too large, or that the real one lacks, and can choose the wrong order."], "caution": "Some of these results are doubtful; see the notes after them.", "structure": {"cell": {"a": 5.45, "b": 3.836, "c": 8.192, "beta": 90.65}, "sites": [["Co", "2e", 0.1278, 0.25, 0.2456], ["Rh", "2e", 0.1206, 0.25, 0.9207], ["Rh", "2e", 0.6253, 0.25, 0.5866], ["Pt", "2e", 0.1213, 0.25, 0.5819], ["Pt", "2e", 0.63, 0.25, 0.2523], ["Pt", "2e", 0.6328, 0.25, 0.911]], "relaxed_in": "r²SCAN", "starting_structure": "a calculated one from the Alexandria database"}, "values": {"sites": {"Co": {"Vzz_1e21_V_per_m2": 4.09, "asymmetry": 0.8, "isotope": "59Co", "quadrupole_coupling_size_MHz": 41.5, "highest_NQR_line_MHz": 8.29}, "Rh1": {"Vzz_1e21_V_per_m2": -1.61, "asymmetry": 0.07}, "Rh2": {"Vzz_1e21_V_per_m2": -1.54, "asymmetry": 0.63}}}, "ground_state": {"method": "r²SCAN", "program": "our DFT code", "energy_above_hull_meV_per_atom": 24, "magnetic_order": "ferromagnetic"}, "notes_on_the_results": {"notes": ["At Pt1, a coarser mesh of k-points changes the gradient by 13%.", "At Pt2, a coarser mesh of k-points changes the gradient by 14%.", "At Pt3, a coarser mesh of k-points changes the gradient by 11%.", "By Löwdin's projections, Pt1's d orbitals hold 8.93 electrons, and dxy + dx²−y² − (dxz + dyz)/2 − dz² is −0.08, with z along the axis of Vzz; Pt2's d orbitals hold 8.93 electrons, and dxy + dx²−y² − (dxz + dyz)/2 − dz² is −0.03, with z along the axis of Vzz; Pt3's d orbitals hold 8.93 electrons, and dxy + dx²−y² − (dxz + dyz)/2 − dz² is +0.04, with z along the axis of Vzz. These counts move charge from anions to cations, so they compare only between sites with like neighbours, and to about 0.03 electron. A positive imbalance makes Vzz more positive, but uneven p orbitals, which aren't counted, often outweigh it.", "The gradient at Pt1, Pt2 and Pt3 is what is left of large parts that cancel. In our repeats of gradients over 0.3 × 10²¹ V/m² that passed our other checks, our DFT code's and VASP's sizes differed by over a quarter at 3 of 36 sites of Pd and 12 of 55 of Pt.", "At Co, Rh1 and Rh2, a coarser mesh of k-points may change the gradient by up to a quarter, or by 0.04 × 10²¹ V/m² where it is small.", "Where the asymmetry is near 1, Vzz's sign and axis say little."]}, "run_times": {"this_property": ["Our DFT code, r²SCAN single point with electric field gradients, 2 runs (12 atoms, spin-polarised, 800 eV cutoff): 2.3 min (528 k-points) and 3.8 min (1,056 k-points) on 16 vCPUs (AMD EPYC).", "Our DFT code, r²SCAN single point (12 atoms, 528 k-points, spin-polarised): 1.9 min on 16 vCPUs (AMD EPYC).", "Together these used 2.1 vCPU-hours."]}}